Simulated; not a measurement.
{"formula": "MgCo(OH)2Cl2", "space_group": "P3m1", "property": "Bader charges", "method": {"name": "r²SCAN+U+rVV10 (U = 2.3 eV on Co), with Bader's analysis of the density", "program": "our DFT code", "known_error": "In our tests on over 100 crystals, our DFT code's and VASP's mean charges of an element differed by 0.01 e in the median, and by about 0.3 e at most, in perchlorates, where our DFT code's match a calculation with all the electrons."}, "notes": ["Sites are numbered by element in the order of the structure's list, and are given only where an element's atoms differ by 0.05 e or more.", "A Bader charge is not an oxidation state: in a salt it's usually smaller, and in an alloy it also counts how the atoms share the space.", "Our own script averages the atoms' charges, and gives any maximum of the density on a bond between two like atoms of a non-metal or metalloid to those atoms.", "The remaining notes are on the crystal's structure and ground state.", "In our tests on oxides, the gap in r²SCAN with a U missed measured ones by 0.5 eV on average, and was about as often too wide as too narrow.", "r²SCAN+U+rVV10 can choose the wrong magnetic order, or give one to a crystal that really has none."], "caution": "The crystal's structure or ground state is in some doubt; see the notes after the results.", "values": {"mean_charges_e": {"Mg": 1.76, "Co": 1.37, "O": -1.38, "H": 0.59, "Cl": -0.78}, "charges_of_unlike_sites_e": {"O1": -1.49, "O2": -1.27, "Cl1": -0.7, "Cl2": -0.86}, "mean_basin_volumes_Å3": {"Mg": 5.2, "Co": 10.2, "O": 15.5, "H": 2.1, "Cl": 24.6}}, "structure": {"cell": {"a": 3.365, "c": 10.165}, "sites": [["Mg", "1a", 0, 0, 0], ["Co", "1b", "1/3", "2/3", 0.4989], ["O", "1c", "2/3", "1/3", 0.0754], ["O", "1c", "2/3", "1/3", 0.574], ["H", "1c", "2/3", "1/3", 0.1707], ["H", "1c", "2/3", "1/3", 0.6694], ["Cl", "1a", 0, 0, 0.3428], ["Cl", "1b", "1/3", "2/3", 0.8386]], "relaxed_in": "r²SCAN+U+rVV10 (U = 2.3 eV on Co)", "starting_structure": "a calculated one from the Open Quantum Materials Database"}, "ground_state": {"method": "r²SCAN+U+rVV10", "program": "our DFT code", "energy_above_hull_meV_per_atom": 30, "magnetic_order": "ferromagnetic", "kind_of_order_is_decided_in_this_method": false}, "notes_on_the_results": {"notes": ["The remaining notes are on the crystal's structure and ground state.", "The magnetic order is undecided, since the lowest states are too close to rank with confidence."]}, "run_times": {"this_property": ["Our DFT code, r²SCAN+U+rVV10 single point with Bader charges (8 atoms, 484 k-points, spin-polarised): 20 s on 4 vCPUs (AMD EPYC)."]}}